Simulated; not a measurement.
{"material": "amorphous Si₆₀Bi₂₅Hf₁₅ oxide", "nominal_atomic_percent": {"Bi": 8.7, "Hf": 5.22, "O": 65.22, "Si": 20.87}, "how_its_cells_were_made": "The learned potential PET-MAD-S 1.6 cooled 6 melts of about 100 atoms (starting temperature 4000 to 4400 K) at 88 to 97 K/ps, with its pressure corrected to DFT's, to 45% of their starting temperature, and then to 300 K in a few ps. VASP, in r²SCAN+rVV10 without spin, then relaxed each glass's atoms and volume at 0 K. Springs kept the hot anions from pairing. So fast a quench leaves more disorder than a real glass has, and the composition may really crystallise or unmix.", "cell": "Number 5 of 6. One cell's values scatter about the glass's.", "atoms_in_the_cell": {"Bi": 10, "Hf": 5, "O": 67, "Si": 21}, "structure": {"method": "A learned potential's quench, last relaxed in r²SCAN+rVV10 by our DFT code.", "cubic_cell_side_angstrom": 11.441, "positions_angstrom": {"Bi": [[8.91, 4.78, 8.55], [0.56, 1.65, 0.07], [5.79, 5.34, 2.02], [8.99, 7.72, 1.66], [6.14, 1.69, 8.11], [11.06, 11.39, 7.46], [3.79, 2.93, 10.62], [6.18, 8.52, 10.86], [2.76, 6.94, 4.01], [5.04, 6.49, 7.04]], "Hf": [[3.22, 10.34, 1.58], [2.26, 8.6, 7.25], [7.99, 0.23, 1.66], [1.15, 5.55, 9.23], [5.85, 8.97, 2.75]], "O": [[9.0, 9.94, 0.83], [4.78, 10.86, 5.74], [2.0, 0.75, 10.24], [10.82, 6.45, 6.6], [7.1, 5.72, 9.06], [2.85, 4.29, 8.95], [5.12, 7.04, 3.08], [4.74, 4.38, 6.98], [1.95, 7.18, 8.56], [10.61, 1.95, 9.95], [9.6, 5.64, 4.48], [2.29, 3.42, 6.53], [9.58, 3.53, 2.38], [7.55, 4.16, 4.08], [7.44, 2.02, 2.5], [0.1, 8.95, 7.01], [8.25, 2.74, 9.1], [6.99, 8.15, 1.3], [1.51, 6.84, 0.15], [9.22, 2.14, 4.56], [0.05, 4.13, 5.46], [2.09, 9.59, 11.09], [8.71, 7.57, 10.86], [9.51, 0.12, 2.97], [1.82, 0.24, 2.13], [4.34, 8.96, 7.51], [4.69, 9.07, 0.96], [6.2, 10.98, 7.91], [1.92, 10.27, 8.44], [10.91, 6.62, 9.74], [2.26, 2.65, 2.94], [7.57, 8.48, 3.75], [10.31, 9.41, 9.9], [5.48, 3.97, 10.1], [4.66, 6.47, 9.13], [6.6, 8.94, 6.19], [4.14, 10.61, 9.91], [9.28, 7.84, 8.18], [3.52, 4.9, 3.79], [2.4, 9.59, 5.45], [0.23, 1.32, 3.95], [3.08, 6.93, 6.15], [8.17, 5.61, 1.51], [2.76, 0.63, 4.55], [11.21, 11.25, 0.18], [4.25, 0.43, 0.7], [6.53, 10.78, 2.56], [0.23, 1.84, 6.91], [5.71, 6.22, 0.0], [4.02, 2.15, 8.17], [4.01, 9.99, 3.42], [9.24, 8.44, 5.72], [2.05, 8.68, 1.98], [1.6, 5.02, 2.09], [8.31, 4.37, 6.59], [10.18, 11.31, 5.6], [8.49, 1.27, 11.41], [7.37, 6.53, 5.46], [1.1, 4.42, 10.99], [5.56, 1.43, 10.15], [6.55, 10.68, 11.18], [11.21, 8.68, 0.67], [10.71, 5.6, 1.12], [3.93, 4.03, 1.32], [0.67, 6.51, 4.29], [9.26, 3.84, 11.21], [0.24, 4.26, 8.04]], "Si": [[0.85, 5.45, 0.76], [8.41, 2.92, 3.38], [9.83, 7.82, 9.73], [1.36, 8.4, 0.58], [3.45, 10.64, 4.84], [5.48, 9.95, 6.91], [9.1, 2.36, 10.45], [11.09, 5.67, 5.16], [9.39, 4.61, 1.19], [1.74, 1.21, 3.42], [3.49, 3.59, 7.59], [5.18, 0.03, 10.88], [5.74, 5.55, 9.94], [10.15, 0.82, 4.27], [8.22, 5.15, 5.19], [2.86, 4.09, 2.57], [10.27, 7.96, 6.87], [10.37, 9.95, 0.01], [7.71, 8.14, 5.3], [2.51, 10.7, 9.86], [0.68, 3.37, 6.75]]}}, "density": {"method": "The volume that VASP's r²SCAN+rVV10 gave after the learned potential's quench.", "known_error": "It was 4% from the measured density (root mean square) in 45 oxide glasses and dense films.", "g_per_cm3": 5.15}, "thermal_conductivity": {"method": "Calculated by the harmonic theory of Allen and Feldman, in r²SCAN+rVV10 without spin, by our plane-wave PAW DFT code. That relaxed the cell's atoms again at its volume, to 0.003 eV/Å, and found its force constants by perturbation theory, at 500 eV and Γ. They were interpolated to 4×4×4 wavevectors, with the long-ranged forces of the Born charges. A mode's diffusivity sums its couplings to the others by the heat flux, and we gave that sum's delta function a Gaussian's standard deviation of 1.2 meV, which is four spacings of the lower half of the modes. The modes have Bose–Einstein statistics, and the structure is frozen at every temperature. Anharmonicity, the long free paths of sound waves, any electrons' heat and a film's interfaces are left out.", "known_error": "It usually reads low, and it failed its check on films. For about 55 bulk oxide glasses at room temperature, it gave a median 0.8 of the measured value, and 0.65 to 1.1 for eight in ten. About a quarter of those were measured as diffusivities, which we multiplied by our own heat capacities. For 19 oxide and nitride films the median was 0.8 too, but that range was 0.5 to 1.6, and it predicted the changes between one laboratory's films no better than assuming none. In–Zn and In–Ga–Zn oxides read 0.45 to 0.75, and no oxide of Hf or Zr could be checked. Other temperatures are nearly unchecked, and the cold values can be much lower still, as Si₃N₄'s was at 100 K.", "at_300_k_w_per_m_k": 0.529, "along_x_y_and_z_at_300_k_w_per_m_k": [0.534, 0.585, 0.469], "by_temperature_w_per_m_k": {"100 K": 0.294, "150 K": 0.384, "200 K": 0.447, "250 K": 0.494, "300 K": 0.529, "400 K": 0.578, "500 K": 0.609, "600 K": 0.629}}, "dielectric_response": {"method": "Perturbation theory in r²SCAN+rVV10 by our DFT code, on a shifted 2×2×2 mesh, with the ions' part from the harmonic modes at Γ. One soft mode can dominate that part in a cell.", "known_error": "These weren't themselves checked against measurements. In 356 oxide cells both constants were a median 2% above those of a method in VASP, whose static constant erred by about 25% against measured oxides. That one was 1.6 to 1.8 times too high for five of nine films with much La or Zr, and only 0.4 to 0.6 of the four highest measured constants, those of Nb₂O₅, SrTa₂O₆, LaLuO₃ and a bismuth borate.", "electronic_dielectric_constant": 3.18, "static_dielectric_constant": 10.2, "mean_born_charges_e": {"Bi": 3.73, "Hf": 4.8, "O": -1.99, "Si": 3.42}}, "run_times": ["r²SCAN+rVV10 relaxation, perturbation theory with a field and Allen–Feldman sums in our DFT code (103 atoms): 622 s on 16 vCPUs (AMD EPYC)."]}